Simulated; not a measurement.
{"formula": "C6H8N4O2", "space_group": "P2_1/c", "property": "effective masses", "method": {"name": "r²SCAN+rVV10 without spin–orbit coupling or phonons, as the bare bands' conductivity masses, averaged over each edge's carriers at 300 K", "program": "The DFT code and BoltzTraP2 26.3.1", "known_error": "We have no test on crystals of molecules or on bands as narrow as its electrons', whose masses depend strongly on the functional, and whose real carriers often hop as small polarons."}, "notes": ["A carrier's mass is the harmonic mean over directions.", "The distance to the next band is the least at one k-point, among the states within 0.1 eV of the edge.", "Coordinates of k are in the reciprocal axes of the conventional cell."], "caution": "Some of these results are doubtful; see the notes after them.", "structure": {"cell": {"a": 3.492, "b": 12.875, "c": 6.871, "beta": 92.9}, "sites": [["C", "4e", 0.0708, 0.0609, 0.1709], ["C", "4e", 0.1348, 0.6058, 0.4842], ["C", "4e", 0.2183, 0.5477, 0.6569], ["H", "4e", 0.0084, 0.1738, 0.3822], ["H", "4e", 0.2744, 0.7452, 0.3562], ["H", "4e", 0.2937, 0.0684, 0.449], ["H", "4e", 0.5111, 0.7171, 0.5625], ["O", "4e", 0.4129, 0.5857, 0.7971], ["N", "4e", 0.1497, 0.1084, 0.3407], ["N", "4e", 0.2539, 0.7103, 0.4878]], "relaxed_in": "r²SCAN+rVV10", "starting_structure": "a measured one from the Crystallography Open Database"}, "values": {"electron_mass_mₑ": 3.8, "electron_masses_by_direction_mₑ": {"at 22° from the normal to the bc plane": 2.1, "at 4° from [10−1]": 3.6, "along b": 45}, "electron_density_of_states_mass_mₑ": 8.3, "effective_density_of_conduction_states_at_300_K_per_cm3": 6e+20, "conduction_bottom_at": "near k = (0.1, 0, 0.17)", "distance_to_the_next_conduction_band_eV": 0.0, "hole_mass_mₑ": 2.4, "hole_masses_by_direction_mₑ": {"at 3° from the normal to the bc plane": 1.3, "along b": 3.5, "at 3° from c": 4.2}, "hole_density_of_states_mass_mₑ": 3.7, "effective_density_of_valence_states_at_300_K_per_cm3": 1.8e+20, "valence_top_at": "near k = (0.2, 0, 0.07)", "distance_to_the_next_valence_band_eV": 0.0}, "ground_state": {"method": "r²SCAN+rVV10", "program": "dft", "energy_above_hull_meV_per_atom": 161, "magnetic_order": "none"}, "notes_on_the_results": {"notes": ["The gap of these bands, 0.61 eV, is well under HSE06's with spin–orbit coupling, 1.20, so their edges may be other states than the real ones, or have other shapes.", "The remaining notes are on the crystal's structure and ground state.", "Its volume ends 6% smaller than in the measured structure from which it began. The calculation leaves out thermal and zero-point expansion.", "In our tests on crystals of molecules, so narrow a gap in r²SCAN+rVV10 was typically 25 to 40% narrower than HSE06's, which may itself be too narrow."]}, "run_times": {"this_property": ["r²SCAN+rVV10 single point with band energies, 6 runs (40 atoms, 72 k-points): from 6 s (bands at 2 k-points) to 21 s (bands at 320 k-points) on 16 vCPUs, summing to 87 s.", "BoltzTraP2, band interpolation and Boltzmann transport (40 atoms, 4 bands, 555 irreducible k-points): 5 s on 4 vCPUs (AMD EPYC).", "Together these used 24 vCPU-minutes."]}}